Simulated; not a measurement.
{"formula": "Cd2UOsO8", "space_group": "Cmmm", "property": "Mössbauer parameters", "of": {"nucleus": "189Os"}, "method": {"name": "r²SCAN", "program": "dft", "known_error": "These runs use's own PAW data, which differ from the ground state's."}, "notes": ["The parameters are for atoms at rest. Velocities are for the γ ray of 36.2 keV. The coupling is eQVzz, for the ground level's tabulated quadrupole moment Q of +860 mb (Stone, IAEA, INDC(NDS)-0833, 2021).", "The isomer shift is against a source of ¹⁸⁹Ir, from the density at the nucleus by a straight line that is fitted to the measured shifts of 5 sites. So few sites, none of them in an alloy, make the known error itself unsure, and three of them are complex ions, which we calculated in salts of our own choice. We haven't compared this nucleus's calculated couplings with measured ones.", "Spin–orbit coupling is left out, which can move the gradients at and beside U and Os. In our tests it moved some heavy elements' by next to nothing, and Bi's in Bi₂Se₃ by over half.", "The remaining notes are on the crystal's structure and ground state.", "Where empty 5f levels set the gap, that in r²SCAN can be far narrower than a hybrid functional's, and we haven't tested it against measurement."], "structure": {"cell": {"a": 6.977, "b": 7.096, "c": 6.494}, "sites": [["Cd", "4k", 0, 0, 0.2582], ["U", "2b", 0.5, 0, 0], ["Os", "2c", 0.5, 0, 0.5], ["O", "4g", 0.2196, 0, 0], ["O", "4h", 0.2448, 0, 0.5], ["O", "8n", 0, 0.3141, 0.2669]], "relaxed_in": "r²SCAN", "starting_structure": "a calculated one from the Alexandria database"}, "values": {"sites": {"Os": {"isomer_shift_mm_per_s": -0.74, "quadrupole_coupling_mm_per_s": 4.8, "Vzz_1e21_V_per_m2": 6.74, "asymmetry": 0.51, "Vzz_axis": "along c"}}}, "ground_state": {"method": "r²SCAN", "program": "dft", "energy_above_hull_meV_per_atom": 45, "magnetic_order": "none"}, "notes_on_the_results": {"notes": ["By Löwdin's projections in the DFT code, Os's d orbitals hold 5.65 electrons, and dxy + dx²−y² − (dxz + dyz)/2 − dz² is −0.34, with z along the axis of Vzz. These counts move charge from anions to cations, so they compare only between sites with like neighbours, and to about 0.03 electron. A positive imbalance makes Vzz more positive, but uneven p orbitals, which aren't counted, often outweigh it."]}, "run_times": {"this_property": ["r²SCAN single point with electric field gradients (12 atoms, 256 k-points): 32 s on 4 vCPUs (Intel Xeon).", "r²SCAN single point (12 atoms, 256 k-points): 56 s on 4 vCPUs (Intel Xeon).", "Together these used 5.9 vCPU-minutes."]}}